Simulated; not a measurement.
{"formula": "TmOI", "space_group": "P4/nmm", "property": "point defect", "of": {"defect": "O vacancy"}, "method": {"name": "HSE06 supercell at one k-point, with the atoms held where r²SCAN+rVV10 left them after a search in PBEsol, and corrected for its size", "program": "VASP 6.6.1, with our DFT code for the band gap and the permittivities, and pydefect 0.10.1 for the correction", "known_error": "Seven anion vacancies' levels were 0.5 eV from measured ones on average."}, "notes": ["Charges from +2 to 0 were calculated, in a supercell of 48 atoms whose images lie 10.9 Å apart. There, at one mean-value k-point, away from Γ, VASP relaxed six defect structures with PBEsol, and then, with r²SCAN+rVV10, the best at each charge that the defect held. A relaxation stops, often at its first step in the second functional, once it is predicted to gain under 4 meV more in the first or 8 meV in the second, and that gain is counted. One that runs out of steps may have up to 50 meV left. The size correction (after Kumagai and Oba) uses a static permittivity of 5.8 to 15.6 by axis.", "The remaining notes are on the crystal's structure and ground state.", "Tm is calculated as trivalent, with its 4f electrons held in the core, so their moment and levels are left out. Its PAW file is pslibrary's, regenerated with an added f projector that was set by agreement with VASP.", "Tm's empty 4f level may really lie below the conduction band, and narrow the gap.", "The gap in r²SCAN+rVV10 is usually too narrow, unless a real 4f level lies inside it.", "With spin–orbit coupling a gap in r²SCAN+rVV10 is usually too narrow, so it needn't be nearer the real one than the gap without.", "The ground state's values with spin–orbit coupling are our DFT code's without it, plus the changes that VASP finds in r²SCAN, since our DFT code can't add it with our PAW files that hold 4f electrons in the core."], "caution": "Some of these results are doubtful; see the notes after them.", "structure": {"origin_choice": 2, "cell": {"a": 3.85, "c": 9.156}, "sites": [["Tm", "2c", 0.25, 0.25, 0.1155], ["O", "2a", 0.75, 0.25, 0], ["I", "2c", 0.25, 0.25, 0.6786]], "relaxed_in": "r²SCAN+rVV10", "starting_structure": "a measured one from the Crystallography Open Database"}, "values": {"host_band_gap_eV": 4.27, "stable_charges": [2, 1, 0], "further_charges_may_be_stable": true, "transition_levels": [{"charges": "+2/+1", "above_valence_band_eV": 1.47, "below_conduction_band_eV": 2.8}, {"charges": "+1/0", "above_valence_band_eV": 2.46, "below_conduction_band_eV": 1.82}]}, "ground_state": {"method": "r²SCAN+rVV10", "program": "our DFT code", "energy_above_hull_meV_per_atom": 0, "magnetic_order_without_4f_moments": "none"}, "notes_on_the_results": {"notes": ["VASP then ran HSE06 on three of the defect's structures and on the perfect cell, with the atoms held. Those are the states that were stable in r²SCAN or might become so, and the hybrid hasn't tested any other charge. The valence-band top is the perfect cell's highest level, moved by r²SCAN's step from its k-point to the true top, and the gap of 4.3 eV is HSE06's by our DFT code. These values leave out spin–orbit coupling, which narrows the ground state's gap by 0.22 eV. The 4f electrons of Tm are held in the core, so any band edge, level or trapping that they would bring is left out.", "As the Fermi level rises through the gap, the defect's charge goes from +2 to +1, then 0. (+2/+1) lies 1.47 eV above the valence-band top and 2.80 eV below the conduction-band bottom. (+1/0) lies 2.46 eV above the valence-band top and 1.82 eV below the conduction-band bottom. No negative state was found to be stable in the gap.", "Counting from the valence-band top, the study from r²SCAN+rVV10's energies, in the same gap, has (+2/+1) at 1.40 eV; (+1/0) at 2.46 eV.", "At a charge of +2, its 4 nearest Tm (at first 2.20 Å away) move about 0.25 Å outwards. At a charge of +1, with one unpaired electron and 86% of the atoms' spin on four Tm, its 4 nearest Tm (at first 2.20 Å away) move about 0.1 Å outwards. At a charge of 0, its 4 nearest Tm (at first 2.20 Å away) move by under 0.05 Å on average.", "No run was made at a negative charge, since the search stops where PBEsol shows no level of the defect's own for more electrons, so such a state isn't ruled out.", "HSE06 often makes so wide a gap too narrow, by a few tenths of an eV or, in the widest, by over 2 eV, so levels may lie further from one edge or both than is given, and one just inside the true gap may be missed.", "The remaining notes are on the crystal's structure and ground state.", "Learned potentials relaxed some other structures of this formula and put them higher, and DFT didn't calculate them, so one may still be lower.", "The ground state's band edges weren't searched for again with spin–orbit coupling, so its gap with that may be too wide."]}, "run_times": {"this_property": ["Our DFT code, r²SCAN single point, 2 runs (6 atoms): 8 s (294 k-points) and 10 s (72 k-points) on 4 vCPUs (Intel Xeon).", "Our DFT code, r²SCAN single point with band energies, 3 runs (6 atoms): from 6 s (72 k-points, bands at 13 k-points) to 8 s (72 k-points, bands at 65 k-points) on 4 vCPUs (Intel Xeon), summing to 20 s.", "Our DFT code, HSE06 single point with band energies (6 atoms, 36 k-points, bands at 1 k-point): 10 s on 16 vCPUs (AMD EPYC).", "Our DFT code, r²SCAN DFPT Γ-point phonons, permittivity and Born charges with their ground state (6 atoms, 72 k-points, 480-point k-mesh for the field's response in a reduced basis, 1,536-point k-mesh for the sum of the electric susceptibility): 11 min on 4 vCPUs (Intel Xeon).", "pydefect, finite-size charge corrections, 8 runs: 1 to 4 s each on 4 vCPUs, summing to 20 s.", "Its runs, timed or not, include those on the perfect crystal, and the semilocal search for the defect's structures."]}}